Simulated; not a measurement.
{"formula": "TeO3", "space_group": "R-3c", "property": "phonon spectrum", "method": {"name": "harmonic phonons by finite displacements in r²SCAN", "program": "The DFT code for the forces and phonopy 4.13 for the interpolation, with our own scripts for the force constants and sums", "known_error": "In our tests of r²SCAN on insulators without moments, the highest optical frequency at Γ, without any longitudinal shift, was typically 1.3% from the measured one (91 crystals) and the entropy at 298 K 1.2% (62), with nine in ten within about 6 and 4%, but one soft polar mode was 30% too low."}, "notes": ["The force constants are from frozen waves at 8 distinct wavevectors, on a superlattice that is at least 14 Å across.", "The LO–TO splitting is from Born charges and ε∞ found by perturbation theory with r²SCAN.", "The optical frequencies at Γ are without the shift of the longitudinal modes.", "The sums over the modes are given whether or not the crystal survives to each temperature, and leave out anharmonicity and thermal expansion.", "An instability between the calculated wavevectors could be missed, as could a weak one to a uniform strain.", "The Debye temperature is that of a Debye spectrum with the same mean frequency, and can lie far from the usual one, which rests on the sound waves.", "The dispersion's lines are in the reciprocal axes of the conventional cell, and run from Γ up to the wave that doubles the primitive cell. A point with * is interpolated, which is least sure for the lowest branches, and can make a real mode imaginary. At ζ = 0 the longitudinal modes have their shift for that direction.", "Wavevectors q are in the reciprocal axes of the conventional cell.", "The values leave out spin–orbit coupling.", "The remaining notes are on the crystal's structure and ground state.", "The gap in r²SCAN is typically 20 to 30% too narrow, by our tests."], "structure": {"cell": {"a": 4.945, "c": 13.079}, "sites": [["Te", "6b", 0, 0, 0], ["O", "18e", 0.3644, 0, 0.25]], "relaxed_in": "r²SCAN", "starting_structure": "a measured one from the Crystallography Open Database"}, "values": {"has_imaginary_modes": false, "highest_frequency_cm-1": 873, "optical_frequencies_at_gamma_cm-1": [227, 227, 252, 254, 254, 268, 268, 318, 334, 408, 431, 431, 437, 477, 477, 642, 642, 723, 762, 762, 847], "highest_longitudinal_frequency_at_gamma_cm-1": 873, "frequencies_at_zone_boundary_cm-1": {"q = (0, 1/2, 1)": [95, 99, 130, 230, 242, 246, 261, 268, 272, 311, 313, 360, 367, 414, 447, 482, 482, 515, 647, 732, 738, 747, 826, 836], "q = (1/2, 0, 1/2)": [171, 171, 187, 187, 226, 226, 233, 233, 298, 298, 351, 351, 391, 391, 447, 447, 493, 493, 689, 689, 707, 707, 857, 857], "q = (0, 0, 3/2)": [181, 181, 181, 181, 233, 233, 269, 269, 269, 269, 334, 334, 431, 431, 450, 450, 450, 450, 712, 712, 712, 712, 855, 855]}, "dispersion_cm-1": {"(ζ, 0, 0)": {"ζ = 0": [0, 0, 0, 227, 244, 252, 254, 254, 268, 305, 318, 334, 408, 431, 437, 477, 477, 499, 642, 642, 723, 762, 847, 873], "ζ = 3/8*": [119, 123, 174, 205, 224, 234, 245, 255, 274, 314, 321, 372, 379, 411, 434, 464, 485, 504, 663, 685, 708, 740, 851, 859], "ζ = 3/4": [93, 171, 186, 215, 216, 233, 243, 257, 295, 301, 317, 356, 391, 415, 449, 459, 471, 491, 677, 702, 717, 742, 847, 853], "ζ = 9/8*": [113, 129, 183, 211, 216, 250, 252, 262, 280, 301, 315, 362, 397, 428, 444, 459, 469, 469, 669, 695, 734, 744, 848, 856], "ζ = 3/2": [95, 99, 130, 230, 242, 246, 261, 268, 272, 311, 313, 360, 367, 414, 447, 482, 482, 515, 647, 732, 738, 747, 826, 836]}, "(ζ, ζ, 0)": {"ζ = 0": [0, 0, 0, 227, 244, 252, 254, 254, 268, 305, 318, 334, 408, 431, 437, 477, 477, 499, 642, 642, 723, 762, 847, 873], "ζ = 1/6*": [71, 127, 130, 211, 231, 240, 244, 253, 294, 299, 315, 365, 390, 416, 434, 467, 484, 503, 654, 670, 713, 751, 850, 865], "ζ = 1/4": [95, 177, 179, 206, 217, 224, 241, 244, 295, 316, 318, 369, 385, 404, 438, 454, 492, 506, 671, 694, 694, 743, 849, 853], "ζ = 1/3*": [114, 161, 165, 215, 228, 229, 248, 249, 298, 318, 325, 343, 392, 402, 445, 448, 501, 505, 671, 700, 716, 738, 844, 844], "ζ = 1/2": [95, 99, 130, 230, 242, 246, 261, 268, 272, 311, 313, 360, 367, 414, 447, 482, 482, 515, 647, 732, 738, 747, 826, 836]}, "(0, 0, ζ)": {"ζ = 0": [0, 0, 0, 227, 227, 254, 254, 268, 268, 318, 334, 365, 408, 431, 431, 437, 477, 477, 642, 642, 762, 762, 847, 865], "ζ = 3/8*": [49, 49, 70, 228, 228, 245, 245, 277, 277, 313, 324, 379, 399, 431, 431, 440, 476, 476, 649, 649, 758, 758, 847, 865], "ζ = 3/4*": [97, 97, 132, 225, 225, 243, 243, 283, 283, 297, 315, 379, 399, 433, 433, 443, 471, 471, 665, 665, 748, 748, 847, 864], "ζ = 9/8*": [143, 143, 187, 208, 208, 255, 255, 271, 280, 280, 319, 355, 417, 440, 440, 440, 462, 462, 688, 688, 732, 732, 850, 860], "ζ = 3/2": [181, 181, 181, 181, 233, 233, 269, 269, 269, 269, 334, 334, 431, 431, 450, 450, 450, 450, 712, 712, 712, 712, 855, 855]}}, "density_of_states": {"bin_width_cm-1": 50, "percent_of_modes": [0, 2, 6, 5, 16, 10, 9, 7, 8, 10, 2, 0, 1, 6, 10, 0, 6, 3]}, "mean_frequency_cm-1": 419, "mean_frequency_by_element_cm-1": {"Te": 259, "O": 473}, "debye_temperature_of_the_mean_frequency_K": 804, "widest_gap_cm-1": 127, "branch_groups": [{"branches": 18, "range_cm-1": [0, 515], "kinetic_energy_percent": {"O": 68, "Te": 32}}, {"branches": 4, "range_cm-1": [642, 762], "kinetic_energy_percent": {"O": 97}}, {"branches": 2, "range_cm-1": [826, 873], "kinetic_energy_percent": {"O": 96}}], "zero_point_energy_meV_per_atom": 78.0, "vibrational_free_energy_meV_per_atom": {"50 K": 78, "100 K": 77, "200 K": 71, "298 K": 58, "600 K": -15, "1000 K": -166}, "vibrational_entropy_J_per_K_mol_atoms": {"50 K": 0.5, "100 K": 2.8, "200 K": 9.4, "298 K": 15.6, "600 K": 29.9, "1000 K": 41.9}, "isochoric_heat_capacity_J_per_K_mol_atoms": {"50 K": 1.4, "100 K": 5.8, "200 K": 13.4, "298 K": 17.7, "600 K": 22.6, "1000 K": 24.0}, "isochoric_specific_heat_at_298_K_J_per_g_K": 0.403, "mean_on_site_force_constant_N_per_m": {"Te": 678, "O": 254}, "rms_displacement_along_one_axis_at_298_K_Å": {"Te": 0.048, "O": 0.073}, "rms_displacement_along_one_axis_at_0_K_Å": {"Te": 0.026, "O": 0.053}, "rms_displacement_by_axis_at_298_K_Å": {"Te": {"c": 0.047, "perpendicular to c": 0.049}, "O": {"c": 0.077, "perpendicular to c": 0.071}}}, "measured": ["Measured: standard entropy 63.48 J/(mol K) (298 K).", "Measured: standard entropy 63.48 J/(mol K), or 15.87 J/(K·mol of atoms) (298 K)."], "ground_state": {"method": "r²SCAN", "program": "dft", "energy_above_hull_meV_per_atom": 0, "magnetic_order": "none"}, "notes_on_the_results": {"notes": ["The zone's boundary is listed only where a wave doubles the cell. The softest mode there has 84% of its kinetic energy on Te and 16% on O. Te moves furthest."]}, "run_times": {"this_property": ["r²SCAN single point (8 atoms, 8×8×8 k-mesh): 14 s on 4 vCPUs (Intel Xeon).", "r²SCAN single point, 49 runs: from 10 s (8 atoms, 8×8×8 k-mesh) to 74 s (32 atoms, 128 k-points) on 16 vCPUs, summing to 32 min.", "r²SCAN DFPT permittivity and Born charges with their ground state (8 atoms, 196 k-points, 256-point k-mesh for the field's response in a reduced basis): 98 s on 16 vCPUs (AMD EPYC).", "phonopy, phonon spectrum and thermal properties from given force constants (8 atoms): 4 s on 4 vCPUs (AMD EPYC).", "phonopy, phonon density of states from given force constants (8 atoms): 2 s on 4 vCPUs (AMD EPYC).", "phonopy, phonon dispersion from given force constants (8 atoms): 2 s on 4 vCPUs (AMD EPYC).", "Together these used 9.1 vCPU-hours."]}}